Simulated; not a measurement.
{"series": "Capture at the levels of Al_Hf–Sc_Hf in monoclinic HfO₂", "what_changes": "the charge", "about": "These values are gathered from the members' own records, and the series may have further members that aren't given here. A pair of members is compared in the methods that have both. The methods disagree on it if two put it in opposite orders, each by more than any stated margin, and it's otherwise too close to tell if one is within that margin. Signs are counted likewise. A percentage is null where the mean size is within the margin. Agreement between methods doesn't show that they're right.", "quantities": [{"quantity": "the level above the valence band, in eV", "methods_and_checks": ["DFT, in supercells of 120 to 224 sites, with the screened hybrid HSE06, r²SCAN with 1/ε∞ of exact exchange (DD-r²SCAN), the middle-range hybrid HISS and plain r²SCAN. Each has its own band edges and its own curves, along the line between the two charges' minima. A small v is a vacancy. HSE06's levels passed their lab check, missing 55 measured ones, mostly in Si, Ge and GaN, by 0.13 eV on average (10% of the gap), while HISS's and r²SCAN's failed it. HSE06's differences within a host missed by 0.14 eV, nearly their own mean size, its only three in oxides were about 0.4 eV too shallow, and no gate oxide or silicon nitride was checked."], "members": [{"member": "(0/-1)", "note": "-1 is never the stable charge. Its own record has further notes.", "HSE06": 1.92, "DD-r²SCAN": 2.18, "HISS": 2.51, "r²SCAN": 0.88}, {"member": "(-1/-2)", "note": "-1 is never the stable charge. Its own record has further notes.", "HSE06": 1.28, "DD-r²SCAN": 1.73, "HISS": 1.76, "r²SCAN": 0.59}], "agreement": {"margin": 0.03, "all methods": {"on_each_member's_sign": {"disagree": 0}, "on_each_pair's_order": {"disagree": 0}}, "DD-r²SCAN against HSE06": {"on_each_member's_sign": {"disagree": 0}, "on_each_pair's_order": {"disagree": 0}, "mean_difference": 0.355, "mean_absolute_difference_as_percent_of_the_mean_size": 22.2, "mean_absolute_difference_in_changes_between_members_as_percent_of_their_mean_size": 29.7}, "HISS against HSE06": {"on_each_member's_sign": {"disagree": 0}, "on_each_pair's_order": {"disagree": 0}, "mean_difference": 0.535, "mean_absolute_difference_as_percent_of_the_mean_size": 33.4, "mean_absolute_difference_in_changes_between_members_as_percent_of_their_mean_size": 17.2}, "r²SCAN against HSE06": {"on_each_member's_sign": {"disagree": 0}, "on_each_pair's_order": {"disagree": 0}, "mean_difference": -0.865, "mean_absolute_difference_as_percent_of_the_mean_size": 54.1, "mean_absolute_difference_in_changes_between_members_as_percent_of_their_mean_size": 54.7}}}, {"quantity": "the mean of the two charges' relaxation energies, in eV", "methods_and_checks": ["DFT, in supercells of 120 to 224 sites, with the screened hybrid HSE06, r²SCAN with 1/ε∞ of exact exchange (DD-r²SCAN), the middle-range hybrid HISS and plain r²SCAN. Each has its own band edges and its own curves, along the line between the two charges' minima. A small v is a vacancy. These missed their lab check: 20 in HSE06, mostly in GaN, were too large by 0.17 eV on average (53% of their mean), as an offset and not a factor, though changes within a host were good to 28%."], "members": [{"member": "(0/-1)", "note": "-1 is never the stable charge. Its own record has further notes.", "HSE06": 3.33, "DD-r²SCAN": 3.5, "HISS": 3.91, "r²SCAN": 2.65}, {"member": "(-1/-2)", "note": "-1 is never the stable charge. Its own record has further notes. HSE06's and r²SCAN's rest on an extended curve.", "HSE06": 1.65, "DD-r²SCAN": 1.68, "HISS": 1.82, "r²SCAN": 1.37}], "agreement": {"margin": 0.03, "all methods": {"on_each_member's_sign": {"disagree": 0}, "on_each_pair's_order": {"disagree": 0}}, "DD-r²SCAN against HSE06": {"on_each_member's_sign": {"disagree": 0}, "on_each_pair's_order": {"disagree": 0}, "mean_difference": 0.1, "mean_absolute_difference_as_percent_of_the_mean_size": 4.0, "mean_absolute_difference_in_changes_between_members_as_percent_of_their_mean_size": 8.3}, "HISS against HSE06": {"on_each_member's_sign": {"disagree": 0}, "on_each_pair's_order": {"disagree": 0}, "mean_difference": 0.375, "mean_absolute_difference_as_percent_of_the_mean_size": 15.1, "mean_absolute_difference_in_changes_between_members_as_percent_of_their_mean_size": 24.4}, "r²SCAN against HSE06": {"on_each_member's_sign": {"disagree": 0}, "on_each_pair's_order": {"disagree": 0}, "mean_difference": -0.48, "mean_absolute_difference_as_percent_of_the_mean_size": 19.3, "mean_absolute_difference_in_changes_between_members_as_percent_of_their_mean_size": 23.8}}}, {"quantity": "the classical barrier to capturing an electron, in eV, where the level is in the gap and the curves give one under 2.5", "methods_and_checks": ["DFT, in supercells of 120 to 224 sites, with the screened hybrid HSE06, r²SCAN with 1/ε∞ of exact exchange (DD-r²SCAN), the middle-range hybrid HISS and plain r²SCAN. Each has its own band edges and its own curves, along the line between the two charges' minima. A small v is a vacancy. These missed their lab check: half of 16 in HSE06 were 0.12 to 2.3 eV where the measured activation energy is under 0.09, so a high one doesn't show that the real capture is slow."], "members": [{"member": "(0/-1)", "note": "-1 is never the stable charge. Its own record has further notes. HSE06's, DD-r²SCAN's and HISS's rest on an extended curve.", "HSE06": 0.01, "DD-r²SCAN": 0.0, "HISS": 0.02, "r²SCAN": 0.0}, {"member": "(-1/-2)", "note": "-1 is never the stable charge. Its own record has further notes."}]}, {"quantity": "the classical barrier to capturing a hole, in eV, where the level is in the gap and the curves give one under 2.5", "methods_and_checks": ["DFT, in supercells of 120 to 224 sites, with the screened hybrid HSE06, r²SCAN with 1/ε∞ of exact exchange (DD-r²SCAN), the middle-range hybrid HISS and plain r²SCAN. Each has its own band edges and its own curves, along the line between the two charges' minima. A small v is a vacancy. These missed their lab check: half of 16 in HSE06 were 0.12 to 2.3 eV where the measured activation energy is under 0.09, so a high one doesn't show that the real capture is slow."], "members": [{"member": "(0/-1)", "note": "-1 is never the stable charge. Its own record has further notes.", "DD-r²SCAN": 0.08}, {"member": "(-1/-2)", "note": "-1 is never the stable charge. Its own record has further notes. HSE06's, DD-r²SCAN's, HISS's and r²SCAN's rest on an extended curve.", "HSE06": 0.0, "DD-r²SCAN": 0.03, "HISS": 0.02, "r²SCAN": 0.06}]}]}